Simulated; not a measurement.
{"formula": "V4WMn5", "space_group": "P4/mmm", "property": "magnetic moments under pressure", "method": {"name": "r²SCAN, from cells of slightly less and more volume with the shape and atoms relaxed, at 0 K", "program": "dft", "known_error": "In our tests of r²SCAN on three strongly magnetic metals, the net moment's fall with pressure was within 12% of the measured one in two of them, but three times too small in YFe₂, and in 29 crystals whose d ln m/d ln V was 1 or more, another meta-GGA found no magnetic order in half, and typically differed by a factor of two in the rest."}, "notes": ["r²SCAN can give V, Cr or Mn moments that are too large, or that the real metal lacks, and may then make it far too soft. In one test, on ten metals in which a third or more of the atoms were of those elements and had at least 1 μB, three bulk moduli were 24 to 43% below the measured ones, and the rest within 18%.", "The values leave out spin–orbit coupling.", "The remaining notes are on the crystal's structure and ground state.", "r²SCAN can give a metal moments that are too large, or that the real one lacks, and can choose the wrong order.", "r²SCAN's large moments on V made several metals' volumes over 5% too large in our tests."], "structure": {"cell": {"a": 2.963, "c": 15.102}, "sites": [["V", "2g", 0, 0, 0.2021], ["V", "2g", 0, 0, 0.4007], ["W", "1a", 0, 0, 0], ["Mn", "1d", 0.5, 0.5, 0.5], ["Mn", "2h", 0.5, 0.5, 0.1062], ["Mn", "2h", 0.5, 0.5, 0.3027]], "relaxed_in": "r²SCAN", "starting_structure": "a calculated one from the Alexandria database"}, "values": {"log_moment_slope_with_log_volume": 2.29, "hydrostatic_bulk_modulus_GPa": 103}, "ground_state": {"method": "r²SCAN", "program": "dft", "energy_above_hull_meV_per_atom": 61, "magnetic_order": "ferrimagnetic"}, "notes_on_the_results": {"notes": ["With 2% less and more volume (steps of 0.02 in ln V), and the shape and atoms relaxed, in the same magnetic order, the pressure changes by +2.17 and −1.97 GPa, which is a bulk modulus of 103 GPa. Each 1% of volume changes a by 0.37% and c by 0.27%.", "The integral of the spin density's size, which is 2.32 μB per atom, changes by −4.71% when squeezed and by +4.46% when stretched, so d ln m/d ln V is 2.29. The net moment changes by −0.049 and +0.033 μB per formula unit."]}, "run_times": {"this_property": ["r²SCAN relaxation in a fixed cell, 7 runs (10 atoms, 676 k-points, spin-polarised): from 10 s (1 step) to 42 s (4 steps) on 16 vCPUs, summing to 2.9 min."]}}